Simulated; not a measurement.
{"material": "amorphous Ta₈₄Al₁₀Nb₆ oxide", "family": "optical oxide films and glasses", "design": {"base": "Ta", "second": "Al", "second_percent": 10, "third": "Nb", "third_percent": 6, "fourth": null, "fourth_percent": 0}, "nominal_atomic_percent": {"Al": 2.94, "Nb": 1.76, "O": 70.59, "Ta": 24.71}, "method": "One cell of this glass, which learned potentials quenched from the melt and DFT then relaxed. One cell's values scatter about the glass's. Springs kept the hot anions from pairing. So fast a quench leaves more disorder than a real glass has, and the composition may really crystallise or unmix. VASP then calculated the cells in r²SCAN+rVV10 at one k-point, without spin. A cell counts as relaxed if no force is over 0.15 eV/Å. A learned potential proposes how the ions follow a strain or a field, and directions in which it slides are pinned. That can leave one cell's modulus a fifth too high. The moduli are Voigt's averages, an upper bound. Neighbours are counted within 1.32 times the cation's usual distance to its three nearest anions, and their means are over the cations. The mean bond length averages each kind of bond's median. The formation energy is from the elements' crystals and molecules, whose runs had their own cutoff and k-meshes, with no correction. The electrons' responses are plain r²SCAN's. The spectrum is of independent electrons on a finer mesh, with the empty bands raised by HSE06's shift. Tauc's line is fitted where α is 30,000 to 200,000 per cm, and no gap is given where it ends well below the cells' lowest transitions. The index is at 633 nm, from ε∞ in a finite field, with that spectrum's dispersion.", "check_against_measurements": {"summary": "Against measurements on dense films and bulk glasses of oxides and oxynitrides, this method's mean error, and its root-mean-square error in a change, were: density 1% low and 5% (45 cases); Young's modulus 18% low and 21% (29 cases); index 1% high and 3% (34 cases); dielectric constant κ 3% low and 37% (76 cases); Tauc gap 13% low and 23% (31 cases, and 1 with no value). Over amorphous materials of all sorts, they were 1% high and 2% for 50 bond lengths, and 1% high and 13% for 53 coordination numbers. No formation energy or thermal conductivity was compared.", "properties": {"density": {"bar": "met", "least_change_taken_as_resolved": "12%"}, "Young's modulus": {"bar": "missed, with an error in a change of 21% (23% among films), against a bar of 11% and 64% for predicting no change", "least_change_taken_as_resolved": "26%"}, "refractive index": {"bar": "missed, with an error in a change of 4.1% among films, against a bar of 3.5% and 19% for predicting no change", "least_change_taken_as_resolved": "7%"}, "dielectric constant κ": {"bar": "missed, with an error in a change of 37% (45% among films), against a bar of 15% and 90% for predicting no change", "least_change_taken_as_resolved": "57%"}, "Tauc gap": {"bar": "missed, with an error in a change of 23%, against a bar of 9% and 39% for predicting no change", "least_change_taken_as_resolved": "26%"}, "mean bond length": {"bar": "missed, with an error in a change of 2.7% among films, against a bar of 2% and 22% for predicting no change", "least_change_taken_as_resolved": "4%"}, "mean coordination number": {"bar": "missed, with an error in a change of 13% (15% among films), against a bar of 10% and 69% for predicting no change", "least_change_taken_as_resolved": "17%"}}}, "atoms_in_the_cell": {"Al": 3, "Nb": 2, "O": 72, "Ta": 25}, "density_g_per_cm3": 7.345, "youngs_modulus_gpa": 87.135, "mean_coordination": 5.533, "mean_bond_length_angstrom": 1.943, "formation_energy_ev_per_atom": -3.03, "static_dielectric_constant": 19.252, "refractive_index": 2.115, "tauc_gap_ev": 4.601, "bulk_modulus_gpa": 63.234, "shear_modulus_gpa": 34.296, "electronic_dielectric_constant": 4.29, "hse06_gap_between_levels_at_gamma_ev": 4.373, "failures": [], "structure_from_the_learned_potential": {"cubic_cell_side_angstrom": 11.214, "positions_angstrom": {"Al": [[4.282, 4.706, 8.79], [0.467, 6.707, 9.405], [9.762, 4.578, 6.021]], "Nb": [[0.231, 9.2, 10.892], [1.853, 0.879, 7.118]], "O": [[9.805, 6.321, 6.201], [2.199, 5.126, 5.68], [6.632, 9.23, 0.771], [7.109, 0.167, 10.264], [9.795, 3.428, 1.688], [4.188, 2.459, 0.392], [3.793, 0.799, 6.666], [5.148, 6.162, 4.44], [4.281, 9.515, 2.343], [10.206, 9.901, 4.304], [0.125, 0.592, 6.285], [4.045, 2.103, 3.126], [3.159, 4.458, 3.601], [7.361, 2.474, 3.2], [4.443, 3.293, 7.737], [5.47, 10.972, 4.402], [1.238, 3.05, 2.709], [9.629, 3.742, 7.555], [10.42, 1.177, 3.142], [8.555, 0.794, 5.376], [7.484, 5.272, 8.426], [1.976, 10.113, 6.942], [2.258, 2.095, 5.351], [4.863, 6.087, 7.845], [1.775, 8.892, 1.398], [7.774, 5.141, 3.189], [5.027, 9.529, 9.555], [0.69, 2.658, 11.047], [4.717, 0.877, 9.34], [6.388, 2.599, 9.353], [7.197, 6.572, 5.853], [6.647, 7.297, 10.38], [11.064, 3.977, 5.013], [10.447, 9.444, 1.342], [6.269, 6.97, 2.065], [2.244, 0.566, 8.901], [8.797, 7.488, 3.803], [1.064, 2.557, 7.87], [5.542, 8.461, 6.604], [2.765, 11.026, 3.862], [8.338, 3.857, 5.301], [7.682, 5.119, 0.495], [1.304, 7.208, 7.953], [10.675, 9.141, 6.79], [10.598, 8.043, 9.765], [5.557, 2.185, 5.48], [1.222, 6.945, 10.998], [2.605, 6.965, 3.019], [8.733, 9.671, 10.353], [2.615, 4.476, 9.37], [9.702, 0.795, 0.766], [9.044, 2.296, 9.79], [8.328, 9.34, 5.961], [0.468, 7.75, 4.954], [7.373, 8.373, 8.34], [6.483, 8.764, 3.969], [2.02, 9.319, 9.99], [7.962, 10.664, 2.756], [3.013, 7.789, 5.7], [6.261, 11.191, 7.016], [3.464, 11.035, 0.355], [5.776, 0.443, 1.449], [9.25, 0.125, 8.139], [11.136, 5.054, 9.354], [5.135, 4.911, 10.308], [1.2, 0.455, 1.596], [7.111, 2.587, 0.608], [7.305, 2.446, 7.187], [11.012, 10.824, 10.123], [4.199, 7.136, 0.407], [2.654, 4.959, 1.09], [5.396, 4.501, 1.819]], "Ta": [[7.985, 3.797, 1.853], [1.593, 3.655, 4.565], [6.441, 9.766, 5.782], [5.993, 6.013, 0.322], [6.131, 10.002, 2.336], [6.564, 6.798, 7.566], [9.813, 7.942, 5.291], [7.456, 2.295, 5.045], [0.023, 2.058, 1.606], [8.123, 3.462, 8.582], [9.158, 0.353, 10.184], [5.471, 1.748, 7.729], [3.445, 10.532, 9.806], [9.733, 10.869, 6.439], [9.785, 10.676, 2.656], [2.632, 10.437, 2.016], [6.941, 6.742, 3.781], [3.327, 6.275, 4.6], [5.82, 1.531, 11.064], [1.033, 3.585, 9.428], [3.824, 3.626, 1.858], [2.568, 6.858, 1.094], [4.05, 1.033, 4.648], [6.925, 9.186, 10.034], [1.405, 8.378, 6.536]]}}, "structure_relaxed_by_dft": {"cubic_cell_side_angstrom": 11.034, "positions_angstrom": {"Al": [[4.204, 4.604, 8.673], [0.418, 6.358, 9.322], [9.632, 4.514, 5.96]], "Nb": [[10.828, 8.934, 10.474], [1.896, 0.985, 7.033]], "O": [[9.823, 6.199, 6.32], [2.168, 5.06, 5.687], [6.483, 8.47, 0.387], [7.039, 0.206, 9.741], [9.578, 3.455, 1.529], [4.148, 2.438, 0.405], [3.776, 0.709, 6.592], [5.274, 5.936, 4.618], [4.287, 9.416, 2.315], [10.165, 9.816, 4.211], [0.419, 0.422, 6.04], [4.116, 1.952, 2.972], [3.288, 4.302, 3.68], [7.184, 2.623, 3.115], [4.26, 3.23, 7.572], [5.486, 10.743, 4.53], [1.253, 2.968, 2.693], [9.494, 3.575, 7.412], [9.951, 1.247, 3.088], [8.514, 0.998, 5.24], [7.341, 5.214, 8.131], [2.19, 9.93, 7.52], [2.349, 2.058, 5.26], [4.671, 5.909, 7.562], [1.779, 8.619, 1.72], [7.708, 5.18, 3.003], [4.764, 9.444, 9.426], [0.7, 2.386, 10.946], [4.552, 0.866, 9.2], [6.24, 2.611, 9.216], [7.341, 6.898, 5.892], [6.367, 7.177, 9.516], [10.861, 3.894, 4.892], [10.269, 9.076, 1.237], [6.164, 7.154, 2.193], [2.071, 0.99, 8.957], [8.839, 7.351, 3.798], [1.059, 2.668, 7.471], [5.215, 8.284, 6.587], [2.723, 10.771, 3.903], [8.075, 4.088, 5.248], [7.536, 5.294, 0.332], [1.379, 6.977, 7.96], [10.622, 9.081, 6.816], [10.192, 7.578, 9.403], [5.446, 2.229, 5.398], [1.026, 6.782, 10.942], [2.732, 6.731, 3.112], [8.644, 9.498, 10.175], [2.621, 4.25, 9.375], [9.535, 0.714, 0.713], [8.971, 2.367, 9.714], [8.352, 9.348, 5.805], [0.55, 7.683, 5.051], [7.188, 8.677, 7.9], [6.418, 8.59, 4.049], [1.722, 9.115, 10.011], [7.883, 10.122, 2.483], [2.994, 7.74, 5.698], [6.197, 11.03, 6.993], [3.149, 10.87, 0.312], [5.844, 10.981, 1.021], [9.189, 0.326, 7.867], [11.005, 4.682, 9.318], [5.058, 5.064, 10.144], [0.852, 0.229, 1.846], [6.946, 2.491, 0.567], [7.188, 2.439, 7.068], [10.799, 10.668, 9.724], [4.052, 7.135, 0.44], [2.61, 4.861, 1.166], [5.431, 4.59, 1.719]], "Ta": [[7.745, 3.851, 1.646], [1.606, 3.598, 4.526], [6.384, 9.511, 5.9], [5.916, 6.308, 0.193], [6.129, 9.274, 2.148], [6.316, 6.794, 7.549], [9.719, 7.799, 5.382], [7.322, 2.439, 4.952], [10.942, 2.068, 1.654], [7.989, 3.458, 8.467], [9.049, 0.438, 9.908], [5.375, 1.735, 7.603], [3.075, 10.356, 9.521], [9.661, 10.809, 6.181], [9.716, 10.453, 2.512], [2.507, 10.255, 2.042], [6.977, 6.641, 3.921], [3.414, 6.154, 4.738], [5.63, 1.379, 10.85], [1.12, 3.236, 9.296], [3.885, 3.637, 1.875], [2.436, 6.781, 1.184], [4.073, 0.942, 4.546], [6.742, 9.256, 9.645], [1.463, 8.29, 6.69]]}}, "run_times": ["melt and quench on the learned potential PET-MAD-S 1.6 (with VASP's single points, to correct its pressure), 6 runs (102 atoms): 8,109 to 9,781 s each on 4 vCPUs (AMD EPYC).", "r²SCAN+rVV10 relaxation in VASP, 6 runs (102 atoms): 479 to 3,087 s each on 16 vCPUs (AMD EPYC, Intel Xeon).", "r²SCAN response to a field in VASP, 4 runs (102 atoms): 2,315 to 3,016 s each on 16 vCPUs (AMD EPYC).", "r²SCAN+rVV10 force constants in VASP, 4 runs (102 atoms): 488 to 1,052 s each on 16 vCPUs (AMD EPYC, Intel Xeon).", "r²SCAN+rVV10 elastic constants in VASP, 6 runs (102 atoms): 901 to 1,525 s each on 16 vCPUs (AMD EPYC, Intel Xeon).", "HSE06 levels in VASP, 4 runs (102 atoms): 251 to 376 s each on 16 vCPUs (AMD EPYC, Intel Xeon).", "r²SCAN optical spectrum in VASP, 4 runs (102 atoms): 518 to 1,276 s each on 16 vCPUs (AMD EPYC, Intel Xeon)."]}